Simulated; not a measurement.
{"formula": "Sc3Bi2Se", "space_group": "C2/m", "property": "electric field gradients and quadrupole couplings", "method": {"name": "r²SCAN+rVV10", "program": "dft", "known_error": "In our tests on 74 crystals, 83 quadrupole couplings of various elements lay typically 10% from the measured ones, and within 25% four times in five, though small ones can be far off."}, "notes": ["The gradients are for atoms at rest. Vzz is the tensor's principal value of largest size. A coupling is the size of eQVzz/h, for the isotope's tabulated quadrupole moment Q (Stone, IAEA, INDC(NDS)-0833, 2021, and for Bi arXiv:2503.19488). A site's number counts its element's sites in the structure's order. The gradients are calculated with harder PAW data than usual, which can change the gradients at elements other than Bi by about a tenth.", "Spin–orbit coupling is left out, which can move the gradients at and beside Bi. In our tests it moved some heavy elements' by next to nothing, and Bi's in Bi₂Se₃ by over half."], "caution": "Some of these results are doubtful; see the notes after them.", "structure": {"cell": {"a": 7.099, "b": 12.285, "c": 7.141, "beta": 109.36}, "sites": [["Sc", "4i", 0.229, 0, 0.7301], ["Sc", "8j", 0.2472, 0.1733, 0.2599], ["Bi", "2a", 0, 0, 0], ["Bi", "2d", 0, 0.5, 0.5], ["Bi", "4g", 0, 0.3396, 0], ["Se", "4h", 0, 0.1678, 0.5]], "relaxed_in": "r²SCAN+rVV10", "starting_structure": "a calculated one from the Alexandria database"}, "values": {"sites": {"Sc1": {"Vzz_1e21_V_per_m2": -1.27, "asymmetry": 0.23, "isotope": "45Sc", "quadrupole_coupling_size_MHz": 6.74, "highest_NQR_line_MHz": 1.44}, "Sc2": {"Vzz_1e21_V_per_m2": -1.34, "asymmetry": 0.08, "isotope": "45Sc", "quadrupole_coupling_size_MHz": 7.12, "highest_NQR_line_MHz": 1.52}, "Bi1": {"Vzz_1e21_V_per_m2": -6.39, "asymmetry": 0.34, "Vzz_axis": "towards a neighbouring Sc", "isotope": "209Bi", "quadrupole_coupling_size_MHz": 65.2, "highest_NQR_line_MHz": 10.8}, "Bi2": {"Vzz_1e21_V_per_m2": -2.57, "asymmetry": 0.18, "Vzz_axis": "towards a neighbouring Sc", "isotope": "209Bi", "quadrupole_coupling_size_MHz": 26.2, "highest_NQR_line_MHz": 4.35}, "Bi3": {"Vzz_1e21_V_per_m2": -3.34, "asymmetry": 0.89, "Vzz_axis": "at 45° to its shortest bond (to Sc)", "isotope": "209Bi", "quadrupole_coupling_size_MHz": 34.1, "highest_NQR_line_MHz": 5.3}, "Se": {"Vzz_1e21_V_per_m2": -1.56, "asymmetry": 0.24}}}, "ground_state": {"method": "r²SCAN+rVV10", "program": "dft", "energy_above_hull_meV_per_atom": 41, "magnetic_order": "none"}, "notes_on_the_results": {"notes": ["At Bi1, a coarser mesh of k-points changes the gradient by 6%.", "At Bi2, a coarser mesh of k-points changes the gradient by 10%.", "At Bi3, a coarser mesh of k-points changes the gradient by 6%.", "By Löwdin's projections, Bi1's p orbital along the axis of Vzz holds 1.36 electrons, and the two across it 1.34 each on average; Bi2's p orbital along the axis of Vzz holds 1.36 electrons, and the two across it 1.36 each on average; Bi3's p orbital along the axis of Vzz holds 1.36 electrons, and the two across it 1.34 each on average. These counts move charge from anions to cations, so they compare only between sites with like neighbours, and to about 0.03 electron. In our tests an imbalance of under 0.2 electron followed the gradient poorly.", "At Sc1, Sc2 and Se, a coarser mesh of k-points may change the gradient by up to a quarter, or by 0.04 × 10²¹ V/m² where it is small.", "Where the asymmetry is near 1, Vzz's sign and axis say little."]}, "run_times": {"this_property": ["r²SCAN+rVV10 single point with electric field gradients, 2 runs (12 atoms, 800 eV cutoff): 54 s (288 k-points) and 82 s (9×9×9 k-mesh) on 16 vCPUs (AMD EPYC).", "r²SCAN+rVV10 single point (12 atoms, 288 k-points): 22 s on 16 vCPUs (AMD EPYC).", "Together these used 42 vCPU-minutes."]}}